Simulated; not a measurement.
{"material": "amorphous Ti₀.₇Ga₀.₃O₁.₃₅N₀.₃₄ on 4H-SiC", "family": "amorphous insulators on GaN and silicon carbide", "design": {"channel": "4H-SiC", "host": "Ti", "guest": "Ga", "share": 0.3, "nitrogen": 0.2}, "what": "one cell of amorphous Ti₀.₇Ga₀.₃O₁.₃₅N₀.₃₄", "formula": "Ga12Ti29N14O55", "method": "Quenched from the melt with the learned potential PET-MAD, which also gave the vibrations, and relaxed with its cell in r²SCAN (our DFT code). The gap with vibrations is from one snapshot, so its difference from the gap at rest is noisy. A gap is at Γ. It passes over one filled level for every 20 anions, and up to as many empty ones that are spread over fewer than ten atoms. The optical permittivity is from r²SCAN in VASP.", "check_against_measurements": {"summary": "Barriers for holes were compared with 18 photoemission values from three groups, mostly of simple oxides on GaN. A change of insulator within one group's values was 0.63 eV off, against 1.03 eV for predicting no change, but among the metal oxides alone it was hardly better than predicting no change. Barriers for electrons failed the same check (1.6 eV off, no better than no change), and oxynitrides, the interface's own dipole and the other properties are unchecked.", "properties": {"barrier for holes": {"bar": "missed, with an error in a change of 0.63 eV, where 0.5 was allowed and predicting no change gives 1.03", "least_change_taken_as_resolved": "0.65 eV"}}, "failed": {"barrier for electrons": "an error in a change of 1.63 eV, against a bar of 0.50 and 1.60 for predicting no change"}}, "known_limit": "Against 12 measured cases on GaN and SiC, ten of this method's conduction edges were within about 0.8 eV, as often high as low. MgO's was about 3 eV too low, and that of an oxide of Al and Ti 1.5 eV too high. So a change in the barrier for electrons between insulators was no better than predicting none.", "caveats": ["By our own rule, a cell is partly crystallised if its cations' strongest Bragg peak is over half a perfect crystal's. Glassy ones have 0.15 to 0.4 of it, and some lie between.", "The hybrid's gaps of these glasses can miss those of real films by about 2 eV either way. Silica's is 9.9 eV against a measured 8.9 (Afanas'ev and Stesmans, 2000), and MgO's barriers on GaN are 2.3 eV for holes and 0.1 for electrons, against a measured 1.2 and 2.8 (Supardan and colleagues, 2019)."], "quench_ps": 15.3, "partly_crystallised": false, "gap_ev": {"r2scan": 2.763, "hse06": 3.805, "dielectric_dependent_pbe0": 4.24, "dielectric_dependent_pbe0_with_vibrations": 4.112}, "cations": {"Ga": {"anions_around": 4.333, "median_bond_angstrom": 1.894}, "Ti": {"anions_around": 5.069, "median_bond_angstrom": 1.931}}, "largest_force_left_ev_angstrom": 0.047, "structure_from_learned_potential": {"lattice_angstrom": [[11.449, 0.0, 0.0], [0.0, 11.449, 0.0], [0.0, 0.0, 11.449]], "sites_fractional": [["O", 0.8986, 0.4694, 0.7233], ["Ga", 0.3512, 0.7812, 0.7119], ["O", 0.713, 0.1929, 0.5998], ["N", 0.1977, 0.8245, 0.2], ["Ga", 0.6938, 0.8601, 0.3218], ["O", 0.6492, 0.4729, 0.3994], ["Ga", 0.4249, 0.0084, 0.8752], ["O", 0.0305, 0.262, 0.5963], ["O", 0.455, 0.9937, 0.038], ["Ti", 0.1903, 0.4783, 0.078], ["O", 0.0059, 0.1832, 0.9847], ["Ti", 0.7377, 0.8932, 0.8393], ["O", 0.6478, 0.9213, 0.1679], ["Ti", 0.5511, 0.4333, 0.7614], ["O", 0.0119, 0.6885, 0.3087], ["O", 0.9163, 0.1244, 0.4179], ["O", 0.0458, 0.9997, 0.2229], ["Ti", 0.3989, 0.13, 0.1066], ["Ga", 0.6377, 0.1553, 0.7412], ["O", 0.1062, 0.9209, 0.9561], ["O", 0.1469, 0.9858, 0.4215], ["Ga", 0.1982, 0.8877, 0.5399], ["Ti", 0.8227, 0.6376, 0.7263], ["O", 0.4776, 0.5191, 0.2354], ["Ti", 0.5933, 0.3446, 0.9963], ["O", 0.4685, 0.6989, 0.7891], ["N", 0.2841, 0.2983, 0.6132], ["O", 0.4876, 0.0862, 0.743], ["Ga", 0.6711, 0.6296, 0.4399], ["Ti", 0.9593, 0.8856, 0.665], ["O", 0.1786, 0.3046, 0.8228], ["O", 0.8308, 0.5799, 0.142], ["Ti", 0.6802, 0.3333, 0.508], ["N", 0.1143, 0.8881, 0.684], ["O", 0.5686, 0.7459, 0.3064], ["Ti", 0.1827, 0.7022, 0.2968], ["O", 0.3841, 0.9423, 0.3367], ["Ti", 0.8861, 0.1778, 0.5645], ["N", 0.0201, 0.5523, 0.4928], ["Ti", 0.8824, 0.7024, 0.2256], ["O", 0.2392, 0.6736, 0.6838], ["Ti", 0.3378, 0.5108, 0.3329], ["Ti", 0.4939, 0.0542, 0.3644], ["N", 0.7266, 0.7755, 0.7277], ["O", 0.5666, 0.9064, 0.875], ["O", 0.3599, 0.6888, 0.3333], ["N", 0.6739, 0.5283, 0.7308], ["Ti", 0.8073, 0.9334, 0.1098], ["Ti", 0.464, 0.7997, 0.4403], ["O", 0.8406, 0.0485, 0.0185], ["O", 0.406, 0.3569, 0.3576], ["O", 0.2466, 0.0669, 0.6784], ["O", 0.4664, 0.2532, 0.02], ["Ti", 0.4079, 0.2935, 0.5127], ["O", 0.5378, 0.3581, 0.5977], ["O", 0.9469, 0.8654, 0.4859], ["O", 0.4992, 0.1383, 0.229], ["O", 0.2084, 0.321, 0.0592], ["O", 0.2791, 0.0986, 0.9263], ["O", 0.8423, 0.3515, 0.5191], ["N", 0.5387, 0.4824, 0.9395], ["O", 0.8713, 0.2375, 0.7904], ["Ti", 0.8892, 0.5341, 0.0031], ["Ti", 0.9745, 0.9872, 0.3677], ["O", 0.7987, 0.4031, 0.963], ["O", 0.0725, 0.1055, 0.8024], ["Ti", 0.5657, 0.8615, 0.0315], ["Ti", 0.1709, 0.9686, 0.8216], ["Ti", 0.1736, 0.6006, 0.5611], ["N", 0.2143, 0.5388, 0.2338], ["O", 0.9045, 0.9205, 0.8211], ["O", 0.7375, 0.0564, 0.8149], ["O", 0.952, 0.7161, 0.6525], ["O", 0.8643, 0.6326, 0.8854], ["O", 0.2658, 0.1003, 0.1828], ["Ga", 0.1559, 0.1987, 0.6792], ["Ti", 0.5678, 0.3841, 0.2868], ["Ti", 0.4335, 0.6034, 0.9269], ["Ti", 0.9155, 0.1004, 0.8713], ["O", 0.0434, 0.5114, 0.0287], ["N", 0.635, 0.3001, 0.8249], ["O", 0.2912, 0.5565, 0.9833], ["O", 0.6239, 0.2578, 0.3862], ["N", 0.4826, 0.7211, 0.0466], ["N", 0.4318, 0.1351, 0.4913], ["O", 0.9282, 0.8152, 0.1108], ["O", 0.3921, 0.4825, 0.7673], ["N", 0.786, 0.7191, 0.356], ["Ti", 0.2577, 0.4077, 0.7272], ["Ga", 0.5955, 0.6823, 0.688], ["Ga", 0.4717, 0.6775, 0.2007], ["Ti", 0.9244, 0.6893, 0.4825], ["N", 0.5477, 0.6961, 0.5314], ["O", 0.9138, 0.0463, 0.636], ["O", 0.173, 0.7418, 0.4621], ["O", 0.7966, 0.6101, 0.5493], ["N", 0.3693, 0.8752, 0.5726], ["O", 0.8342, 0.9417, 0.2805], ["Ga", 0.2284, 0.9748, 0.2771], ["Ga", 0.0777, 0.8867, 0.1061], ["O", 0.1257, 0.4753, 0.6674], ["O", 0.322, 0.8929, 0.8264], ["Ga", 0.3912, 0.0393, 0.616], ["Ti", 0.7932, 0.3723, 0.809], ["Ti", 0.9787, 0.4293, 0.5885], ["Ti", 0.1582, 0.2088, 0.9538], ["O", 0.5925, 0.9355, 0.4253], ["O", 0.2903, 0.5212, 0.4866], ["O", 0.6405, 0.3599, 0.1543], ["O", 0.7314, 0.8336, 0.9934]]}, "structure_after_r2scan": {"lattice_angstrom": [[11.483, -0.107, 0.077], [-0.107, 11.57, -0.044], [0.077, -0.044, 11.361]], "sites_fractional": [["O", 0.8925, 0.4695, 0.7192], ["Ga", 0.3493, 0.7827, 0.7135], ["O", 0.7179, 0.1941, 0.5994], ["N", 0.1928, 0.8199, 0.2001], ["Ga", 0.692, 0.8616, 0.3238], ["O", 0.6532, 0.4727, 0.4026], ["Ga", 0.4267, 0.0079, 0.8767], ["O", 0.0337, 0.2604, 0.5981], ["O", 0.4516, 0.9903, 0.0399], ["Ti", 0.1893, 0.4784, 0.0781], ["O", 0.0071, 0.1818, 0.9849], ["Ti", 0.7366, 0.8962, 0.8409], ["O", 0.647, 0.9271, 0.1688], ["Ti", 0.5527, 0.4327, 0.7572], ["O", 0.0085, 0.683, 0.3105], ["O", 0.9217, 0.1249, 0.417], ["O", 0.0444, 0.9954, 0.223], ["Ti", 0.3969, 0.1263, 0.1067], ["Ga", 0.6404, 0.1553, 0.742], ["O", 0.1034, 0.9229, 0.9555], ["O", 0.1458, 0.9826, 0.4226], ["Ga", 0.1983, 0.8871, 0.5399], ["Ti", 0.8193, 0.6404, 0.7269], ["O", 0.4801, 0.5233, 0.2411], ["Ti", 0.5867, 0.3436, 0.9945], ["O", 0.4651, 0.7019, 0.789], ["N", 0.2881, 0.3001, 0.6092], ["O", 0.4904, 0.0849, 0.7438], ["Ga", 0.6716, 0.6285, 0.4425], ["Ti", 0.9576, 0.8858, 0.6651], ["O", 0.1846, 0.3033, 0.8214], ["O", 0.8289, 0.578, 0.1405], ["Ti", 0.6864, 0.3312, 0.5048], ["N", 0.1127, 0.89, 0.6845], ["O", 0.5611, 0.7575, 0.3009], ["Ti", 0.1802, 0.6993, 0.2987], ["O", 0.3809, 0.9384, 0.3357], ["Ti", 0.8909, 0.1764, 0.5649], ["N", 0.0193, 0.5531, 0.4971], ["Ti", 0.8803, 0.6993, 0.2251], ["O", 0.2351, 0.6757, 0.6916], ["Ti", 0.3374, 0.5114, 0.3367], ["Ti", 0.4926, 0.0485, 0.3609], ["N", 0.7259, 0.7765, 0.7298], ["O", 0.5676, 0.9085, 0.877], ["O", 0.3564, 0.6886, 0.3337], ["N", 0.6669, 0.5365, 0.7271], ["Ti", 0.8066, 0.934, 0.1116], ["Ti", 0.4621, 0.7976, 0.4381], ["O", 0.8418, 0.0457, 0.0179], ["O", 0.4082, 0.3603, 0.361], ["O", 0.2505, 0.0697, 0.6799], ["O", 0.4617, 0.2504, 0.0188], ["Ti", 0.4157, 0.2886, 0.5111], ["O", 0.5441, 0.3522, 0.5972], ["O", 0.9447, 0.8628, 0.4854], ["O", 0.4982, 0.1351, 0.2278], ["O", 0.2046, 0.3234, 0.0598], ["O", 0.2794, 0.1, 0.93], ["O", 0.8487, 0.3489, 0.5133], ["N", 0.5352, 0.4802, 0.9386], ["O", 0.877, 0.2361, 0.7907], ["Ti", 0.8921, 0.5357, 0.0011], ["Ti", 0.9729, 0.9858, 0.3687], ["O", 0.8083, 0.4027, 0.9626], ["O", 0.0757, 0.1058, 0.8012], ["Ti", 0.5653, 0.8627, 0.0339], ["Ti", 0.1717, 0.9713, 0.8214], ["Ti", 0.1716, 0.6033, 0.5673], ["N", 0.2152, 0.5371, 0.2354], ["O", 0.9037, 0.9227, 0.8213], ["O", 0.7388, 0.0579, 0.814], ["O", 0.951, 0.7177, 0.6532], ["O", 0.8644, 0.6332, 0.8847], ["O", 0.2646, 0.0968, 0.1859], ["Ga", 0.1606, 0.1986, 0.6762], ["Ti", 0.5687, 0.3885, 0.2877], ["Ti", 0.4342, 0.6021, 0.9248], ["Ti", 0.9185, 0.0992, 0.8706], ["O", 0.046, 0.5181, 0.0281], ["N", 0.638, 0.3016, 0.8239], ["O", 0.2928, 0.5546, 0.9819], ["O", 0.6249, 0.2615, 0.3819], ["N", 0.4838, 0.72, 0.0441], ["N", 0.4349, 0.1317, 0.49], ["O", 0.9244, 0.8136, 0.1134], ["O", 0.396, 0.4838, 0.7612], ["N", 0.78, 0.7211, 0.3533], ["Ti", 0.2603, 0.4087, 0.7243], ["Ga", 0.5924, 0.6852, 0.6871], ["Ga", 0.4688, 0.6774, 0.1991], ["Ti", 0.9261, 0.6894, 0.4821], ["N", 0.5469, 0.6971, 0.5288], ["O", 0.9152, 0.0453, 0.6355], ["O", 0.1692, 0.7408, 0.4644], ["O", 0.7962, 0.6137, 0.5487], ["N", 0.3675, 0.8746, 0.573], ["O", 0.8309, 0.9453, 0.2843], ["Ga", 0.2263, 0.9704, 0.2772], ["Ga", 0.0761, 0.8836, 0.1056], ["O", 0.127, 0.4725, 0.6674], ["O", 0.3209, 0.8965, 0.826], ["Ga", 0.3935, 0.037, 0.6162], ["Ti", 0.7989, 0.3661, 0.81], ["Ti", 0.9801, 0.4272, 0.5877], ["Ti", 0.1597, 0.2088, 0.9538], ["O", 0.5896, 0.9357, 0.4273], ["O", 0.2881, 0.5283, 0.4895], ["O", 0.6366, 0.3628, 0.1511], ["O", 0.73, 0.8345, 0.9946]]}, "run_times": ["r²SCAN and HSE06 on the channel's crystal in our DFT code (8 atoms): 8 s on 16 vCPUs (Intel Xeon).", "melt, quench and vibrations of the glass with PET-MAD, 6 runs (110 atoms): 1,100 to 2,588 s each on 4 vCPUs (AMD EPYC, Intel Xeon).", "r²SCAN relaxation of the glass in our DFT code, 6 runs (110 atoms): 147 to 599 s each on 16 vCPUs (Intel Xeon).", "levels of the glass in our DFT code, once with HSE06 and twice with dielectric-dependent PBE0, 6 runs (110 atoms): 507 to 855 s each on 16 vCPUs (Intel Xeon).", "melt and quench of the insulator on the channel with PET-MAD, 10 runs (286 atoms): 1,445 to 2,382 s each on 16 vCPUs (AMD EPYC).", "r²SCAN relaxation of the stack in our DFT code, 10 runs (382 atoms): 236 to 511 s each on 16 vCPUs (Intel Xeon)."]}